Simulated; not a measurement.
{"material": "amorphous Ba₀.₇Ta₀.₃O₁.₄₅ on Si₃Ge", "family": "amorphous insulators on silicon, germanium and other cubic channels", "design": {"channel": "Si3Ge", "host": "Ba", "guest": "Ta", "share": 0.3, "nitrogen": 0}, "what": "band alignment of amorphous Ba₀.₇Ta₀.₃O₁.₄₅ and Si₃Ge(001), as the mean of 10 stacks", "method": "A stack is periodic, with two abrupt interfaces on Si₃Ge(001), and has no native oxide, interlayer or hydrogen. No fixed charge is added. The insulator has just enough extra anions to take the electrons of the faces' cut bonds. The channel is an unstrained, ordered cell of eight atoms, and not a random alloy. The insulator was melted and quenched between the faces by the learned potential PET-MAD, with every mass set to 25 u, under restraints that keep the channel whole, its back bonds free of anions, the anions apart and the film unpolarised. Then r²SCAN relaxed it for up to about eight steps at one k-point, with the channel's inner planes held, and lined up the two sides by the potentials at their atoms. The insulator's edges are medians over 6 cells of the glass alone, which PET-MAD quenched and r²SCAN relaxed. They are from PBE0 with 1/ε∞ of exact exchange, in one snapshot of PET-MAD's zero-point and 300 K vibrations. The channel's edges are HSE06's at r²SCAN's lattice, with the valence edge raised as spin–orbit coupling raises r²SCAN's. The code is our DFT code, but for the channel's lattice and spin–orbit shift and the glass's ε∞, which are VASP's. VASP is version 6.6.1, in our patched build r9 for the channel, and our patched build r10 for the permittivity. Stacks and cells of the glass are tested by their structures, with limits of our own, and those that fail are left out of the means. A stack fails if no chain of bonds leads through its insulator, if it holds a molecule of N₂, or if it partly crystallised. A cell of the glass fails for either of the last two reasons, and also counts as partly crystallised if neighbouring cations' bond-order vectors q₆ overlap by over 0.5 on average. One with a bond between two anions is also run in r²SCAN on 2×2×2 k-points, and fails unless it has a gap of at least 0.5 eV there. Any that fail several tests are counted under only one. The method's own check against measurements was made without these tests. In 1 of the 6 cells of the glass that count, the relaxation stopped with a force of over 0.1 eV/Å left. The largest is 0.28 eV/Å. PET-MAD gives forces in two ways, as the gradient of its energy and by a quicker direct prediction, which needn't agree with it. The glass alone was quenched with the gradient. The stacks, and the glasses in the method's own check against measurements, were quenched with the direct forces. On average, the middles of the stacks' films are 90% as dense as the glass. In 4 of the 10 stacks that count, the potential bends inside the channel as if that had lost electrons to the film. The optical permittivity is from r²SCAN in VASP.", "check_against_measurements": {"summary": "This method failed its check, against internal photoemission from one group on 12 channels and photoemission from seven groups on silicon. Between channels, a change in the insulator's conduction edge over the channel's valence edge was 0.68 eV off (root mean square), where 0.5 was allowed and predicting no change gives 0.70. A change of insulator was 0.69 eV off for electrons, against 0.64, and 0.87 for holes, against 0.92. Without silica, both were about twice as far off as predicting no change. Against internal photoemission, the conduction edges of insulators other than silica lay 0.5 eV too low on silicon, on average, and 0.5 eV too high on germanium. Barriers for holes were 0.7 eV too high on average, and Al₂O₃'s and HfO₂'s on silicon 0.9 to 2.3 eV too high. Nine of the alloy channels weren't compared, SiGe among them. The channel's gap, which the barrier for electrons subtracts, is unchecked, as are the density, the permittivity and the bonds.", "properties": {}}, "caveats": ["The potential feels no long-range field, and it sets where the ions near the interface end up, and so the interface's dipole. Melting eight pairs again in r²SCAN moved their mean barriers by up to 0.7 eV, and the standard errors leave that out.", "A stack has a gap if r²SCAN gives it over 0.3 eV at its one k-point. The others are averaged in, and the mean is unsound if they are the majority.", "By our own rule, a cell is partly crystallised if its cations' strongest Bragg peak is over half a perfect crystal's. Glassy ones have 0.15 to 0.4 of it, and some lie between.", "The hybrid's gaps of these glasses can miss those of real films by about 2 eV either way. Silica's is 9.9 eV against a measured 8.9 (Afanas'ev and Stesmans, 2000)."], "percent_of_stacks_with_a_gap": 80.0, "channel_gap_ev": 0.915, "values": {"electron_barrier_ev": null, "hole_barrier_ev": null, "insulator_gap_ev": 5.165, "density_g_cm3": 5.62, "optical_permittivity": 3.213}, "standard_errors_of_sampling": {"electron_barrier_ev": null, "hole_barrier_ev": null, "insulator_gap_ev": 0.145, "density_g_cm3": 0.065, "optical_permittivity": 0.031}, "standard_deviation_between_stacks_ev": null, "with_the_glass_edges_from": {"r2scan": {"electron_barrier_ev": null, "hole_barrier_ev": null}, "hse06": {"electron_barrier_ev": null, "hole_barrier_ev": null}, "dielectric_dependent_pbe0_at_rest": {"electron_barrier_ev": null, "hole_barrier_ev": null}}, "tests_of_the_structures": {"stacks": {"calculated": 10, "passed": 10}, "cells_of_the_glass": {"calculated": 6, "passed": 6}}, "definitions": "The barrier for holes is the channel's valence edge less the insulator's, and that for electrons is the insulator's conduction edge less the channel's. By our own rule, the glass's valence edge passes over one filled level for every 20 anions, which in oxides usually puts it 0.2 to 0.7 eV under the highest, and with nitrogen can put it further. Its conduction edge passes over up to as many empty levels that are spread over fewer than ten atoms.", "notes_on_the_results": {"why_null": "Values of electron_barrier_ev, hole_barrier_ev and standard_deviation_between_stacks_ev that aren't known to be sound are left out."}, "run_times": ["r²SCAN and HSE06 on the channel's crystal in our DFT code (8 atoms): 120 s on 16 vCPUs (Intel Xeon).", "melt and quench of the insulator on the channel with PET-MAD, 10 runs (202 atoms): 482 to 1,589 s each on 16 vCPUs (AMD EPYC, Intel Xeon).", "r²SCAN relaxation of the stack in our DFT code, 10 runs (202 atoms): 162 to 813 s each on 16 vCPUs (AMD EPYC, Intel Xeon).", "melt, quench and vibrations of the glass with PET-MAD, on its energy's gradient, 6 runs (98 atoms): 1,800 to 1,839 s each on 4 vCPUs (Intel Xeon).", "r²SCAN relaxation of the glass in our DFT code, 6 runs (98 atoms): 556 to 1,153 s each on 16 vCPUs (AMD EPYC, Intel Xeon).", "levels of the glass in our DFT code, once with HSE06 and twice with dielectric-dependent PBE0, 6 runs (98 atoms): 364 to 1,036 s each on 16 vCPUs (AMD EPYC, Intel Xeon)."]}